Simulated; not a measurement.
{"formula": "CdC2O4", "space_group": "P2_1/c", "property": "electronic permittivity and Born charges", "method": {"name": "HSE06 perturbation theory, with the ions held, on the structure from r²SCAN", "program": "dft", "known_error": "In our tests of HSE06 on 19 crystals without moments, the electronic permittivity was typically 2% from the measured one, and at worst 35% too low."}, "notes": ["The indices and the reflectance, at normal incidence, hold well below the gap and above the vibrations, and the polarisability is by Clausius and Mossotti's relation. A single permittivity is a mean over directions, and the single index and the reflectance follow from the mean electronic permittivity. The principal indices are listed lowest first, and the birefringence is their spread.", "Tensors have x along a and y in the plane of a and b, and a Born tensor is that of the atom at its site's listed position, with a row for each direction of the field. An element's sites are numbered in the structure's order.", "The structure's stability wasn't tested in HSE06.", "The remaining notes are on the crystal's structure and ground state.", "The gap in r²SCAN is typically 20 to 30% too narrow, by our tests."], "structure": {"cell": {"a": 5.829, "b": 5.295, "c": 6.356, "beta": 122.77}, "sites": [["Cd", "2a", 0, 0, 0], ["C", "4e", 0.4552, 0.1209, 0.5382], ["O", "4e", 0.2121, 0.1941, 0.3909], ["O", "4e", 0.3741, 0.7284, 0.7625]], "relaxed_in": "r²SCAN", "starting_structure": "a measured one from the Crystallography Open Database"}, "values": {"electronic_permittivity": 2.83, "refractive_index": 1.68, "principal_refractive_indices": [1.583, 1.615, 1.841], "birefringence": 0.257, "reflectance_below_the_gap": 0.065, "electronic_polarisability_Å3_per_formula_unit": 7.47, "electronic_permittivity_tensor": [[2.72, 0, 0.38], [0, 2.61, 0], [0.38, 0, 3.17]], "born_charges_e": [{"site": "Cd", "mean": 2.55, "tensor": [[2.52, 0.35, 0.39], [0.37, 2.21, -0.02], [0.53, -0.03, 2.91]]}, {"site": "C", "mean": 1.65, "tensor": [[1.47, -0.08, 0.98], [-0.2, 1.07, 0.01], [0.9, 0.27, 2.41]]}, {"site": "O1", "mean": -1.52, "tensor": [[-1.69, 0.64, -0.56], [0.5, -1.1, -0.06], [-0.83, 0.14, -1.78]]}, {"site": "O2", "mean": -1.4, "tensor": [[-1.04, 0.05, -0.62], [-0.16, -1.08, 0.23], [-0.34, 0.61, -2.09]]}]}, "ground_state": {"method": "r²SCAN", "program": "dft", "energy_above_hull_meV_per_atom": 86, "magnetic_order": "none"}, "run_times": {"this_property": ["HSE06 single point (14 atoms, 16 k-points): 9 s on 16 vCPUs (AMD EPYC).", "HSE06 DFPT permittivity and Born charges with their ground state (14 atoms, 16 k-points, further k-points of its own for the field's response): 33 s on 16 vCPUs (AMD EPYC).", "Together these used 11 vCPU-minutes."]}}